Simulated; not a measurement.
{"formula": "SiC", "space_group": "R3m", "property": "effective masses", "method": {"name": "r²SCAN without spin–orbit coupling or phonons, as the bare bands' conductivity masses, averaged over each edge's carriers at 300 K", "program": "The DFT code and BoltzTraP2 26.3.1", "known_error": "Our tests don't cover masses that fail their checks, or that are from a gap under 0.1 eV."}, "notes": ["Carrier masses, by BoltzTraP2 on the DFT code's bands in r²SCAN without spin–orbit coupling, whose gap is 2.34 eV. They are averaged over the carriers in all of a band edge's valleys at 300 K, with one relaxation time. Below, k is in the reciprocal axes of the conventional cell. The figures in these notes are only a guide, and aren't given as values.", "The remaining notes are on the crystal's structure and ground state.", "A crystal with this formula and space group has been made, but this one began from another, predicted structure, and needn't have the same arrangement of atoms.", "The gap in r²SCAN is typically 20 to 30% too narrow, by our tests."], "caution": "Some of these results are doubtful; see the notes after them.", "structure": {"cell": {"a": 3.078, "c": 211.502}, "sites": [["Si", "3a", 0, 0, 0], ["Si", "3a", 0, 0, 0.0238], ["Si", "3a", 0, 0, 0.0476], ["Si", "3a", 0, 0, 0.0952], ["Si", "3a", 0, 0, 0.1191], ["Si", "3a", 0, 0, 0.1667], ["Si", "3a", 0, 0, 0.1905], ["Si", "3a", 0, 0, 0.2381], ["Si", "3a", 0, 0, 0.2619], ["Si", "3a", 0, 0, 0.3095], ["Si", "3a", 0, 0, 0.3452], ["Si", "3a", 0, 0, 0.3929], ["Si", "3a", 0, 0, 0.4167], ["Si", "3a", 0, 0, 0.4643], ["Si", "3a", 0, 0, 0.4881], ["Si", "3a", 0, 0, 0.5357], ["Si", "3a", 0, 0, 0.5595], ["Si", "3a", 0, 0, 0.6071], ["Si", "3a", 0, 0, 0.631], ["Si", "3a", 0, 0, 0.6548], ["Si", "3a", 0, 0, 0.7024], ["Si", "3a", 0, 0, 0.7381], ["Si", "3a", 0, 0, 0.7738], ["Si", "3a", 0, 0, 0.8095], ["Si", "3a", 0, 0, 0.8452], ["Si", "3a", 0, 0, 0.881], ["Si", "3a", 0, 0, 0.9167], ["Si", "3a", 0, 0, 0.9524], ["C", "3a", 0, 0, 0.0089], ["C", "3a", 0, 0, 0.0327], ["C", "3a", 0, 0, 0.0566], ["C", "3a", 0, 0, 0.1042], ["C", "3a", 0, 0, 0.128], ["C", "3a", 0, 0, 0.1756], ["C", "3a", 0, 0, 0.1994], ["C", "3a", 0, 0, 0.247], ["C", "3a", 0, 0, 0.2708], ["C", "3a", 0, 0, 0.3185], ["C", "3a", 0, 0, 0.3542], ["C", "3a", 0, 0, 0.4018], ["C", "3a", 0, 0, 0.4256], ["C", "3a", 0, 0, 0.4732], ["C", "3a", 0, 0, 0.497], ["C", "3a", 0, 0, 0.5446], ["C", "3a", 0, 0, 0.5685], ["C", "3a", 0, 0, 0.6161], ["C", "3a", 0, 0, 0.6399], ["C", "3a", 0, 0, 0.6637], ["C", "3a", 0, 0, 0.7114], ["C", "3a", 0, 0, 0.7471], ["C", "3a", 0, 0, 0.7828], ["C", "3a", 0, 0, 0.8185], ["C", "3a", 0, 0, 0.8542], ["C", "3a", 0, 0, 0.8899], ["C", "3a", 0, 0, 0.9256], ["C", "3a", 0, 0, 0.9613]], "relaxed_in": "r²SCAN", "starting_structure": "a calculated one from the Materials Project"}, "values": {"electron_mass_mₑ": null, "hole_mass_mₑ": null}, "ground_state": {"method": "r²SCAN", "program": "dft", "energy_above_hull_meV_per_atom": 0, "magnetic_order": "none"}, "notes_on_the_results": {"notes": ["Electrons, whose edge lies at the zone-boundary point k = (0.5, 0, 0.5): 0.35 mₑ in the ab plane and 6.16 along c, with a harmonic mean of 0.51. Their density-of-states mass, with all bands and valleys, is 1.02 mₑ. At the edge's own wavevector, the next band lies 0.04 eV higher. Among the states within 0.1 eV of the edge, that vertical distance falls to about 0.03 eV.", "Holes, whose edge lies at Γ: 1.27 mₑ in the ab plane and 15.0 along c, with a harmonic mean of 1.83. Their density-of-states mass, with all bands and valleys, is 2.03 mₑ. Two bands meet at the edge, to within 5 meV.", "These masses aren't settled, since they fail our usual checks: the holes' interpolated slopes are too far from the calculated ones."]}, "run_times": {"this_property": ["r²SCAN single point with band energies, 11 runs (56 atoms, 64 k-points): from 14 s (bands at 1 k-point) to 6.1 min (bands at 361 k-points) on 16 vCPUs (Intel Xeon), summing to 22 min.", "BoltzTraP2, band interpolation and Boltzmann transport (56 atoms, 34 bands, 81 irreducible k-points): 93 s on 4 vCPUs (AMD EPYC).", "Together these used 6.1 vCPU-hours."]}}